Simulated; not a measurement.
{"subject": "A step of wet etching: the Si–H bond of Si(GeH₃)(SiH₃)(OH)–H, attacked in water by water, with 3 further water molecules", "context": "The cluster is a free molecule that stands for one site of SiGe, with no lattice to hold it. The etchant is met in rinses and every aqueous bath. Clusters and etchants are crossed systematically, so this needn't be a workable etch, and one step's rate isn't a film's etch rate.", "cluster_smiles": "O[Si:1]([SiH3])([GeH3])[H:2]", "etchant_smiles": "[OH2:3]", "numbered_atoms": "1 is the centre, 2 leaves it, and 3 or an atom like it attacks. Protons on N, O, S and halogens are free to move, so the names are of the starting forms.", "total_charge": 0, "method": {"search": "A learned potential (OrbMol-v2), with a correction for the solvent that we fitted to DFT, searched at random for the complexes, intermediates and saddles, with protons passing directly or by way of the other molecules. It kept only paths on which the named etchant breaks the named bond, though a water may bind the centre too, and which leave the cluster's other bonds whole. So an attack by another of the molecules, on another bond or on a capping group may be faster. Most of that search ran on a quicker network that we taught to copy the potential, which then refined the lowest. All structures are closed shells, so no path by way of radicals, or of the solid's own electrons and holes, was searched.", "structures_and_vibrations": "B3LYP-D4 in PySCF, in a C-PCM continuum of water with SMD's radii (but at least 2 Å for metals), then converged the lowest candidates, followed each saddle downhill to both its ends by relaxations in short steps, and gave the vibrations, by differences of its forces. Its basis is def2-SVP on H to F, and def2-TZVP on heavier atoms without the main groups' f functions, with diffuse functions on N, chalcogens and halogens. Every structure, vibration and energy here is from DFT or beyond. ", "energies": "Final energies are single points by PySCF, in the def2-TZVPD basis with density fitting, in SMD's continuum of water at 25 °C, with SMD18's radii for Br and I and at least 2 Å for each metal. Elements past Kr have def2's scalar-relativistic core potentials, and there is no other relativity, no spin–orbit coupling and no counterpoise correction. The second continuum is C-PCM, with 1.2 times the van der Waals radii (1.32 Å for H, and at least 2.4 Å for metals) and no surface tensions. The values in a vacuum are on the same structures. There most ions with two or more negative charges don't bind their last electrons, which only the basis holds in. CCSD(T) is a composite estimate of its basis limit in a vacuum, with ωB97M-V's solvation energy added: Hartree–Fock in quadruple zeta, MP2's correlation extrapolated from triple and quadruple zeta (both by PySCF), and Psi4's DLPNO-CCSD(T) less its local MP2 in triple zeta, with its normal cut-offs, but for a tight one on pairs and looser ones on triples. The bases are jun-cc-pV(n+d)Z for H, B to F and Al to Cl, cc-pwCVnZ for the d block, and aug-cc-pwCVnZ less its highest diffuse shell for the heavier p block, with core potentials from Cu on. The d block's outer cores and the heavier p block's d shells are correlated, and other cores are frozen. On 14 small reactions of ours, the local approximation was 0.014 eV (0.6% of their mean size) from canonical CCSD(T) on average, and at most 0.04 eV (3%), and bound every complex a little too weakly.", "charges_and_bond_orders": "Charges, Wiberg's bond orders (both in intrinsic atomic orbitals) and frontier levels are ωB97M-V's in SMD. Atoms are numbered by their lines in that point's own structure, and angles are in degrees.", "free_energies": "A free energy adds to each method's energy the zero-point and thermal terms of a rigid rotor and harmonic oscillator, with Grimme's free-rotor entropy for soft modes, at 1 mol/L. Each state is the lowest arrangement that was found for it, with no symmetry number or entropy of conformers, so values are for one bond. Changes of conformer and of hydrogen bonds, the moves of protons away from an intermediate's centre or within the reactants' and products' complexes, and a metal's uptake of water are all taken to be fast.", "barriers_and_rates": "The barrier is the largest rise in free energy along the path, from the separate reactants, their complex, or any intermediate that is reached before that rise's top. B3LYP-D4, with estimated thermal terms, judges which minima off the path are so reached. But where such a minimum seemed deep enough to raise the barrier, and its way in lay within about 30 kJ/mol of that top, ωB97M-V at 25 °C settles it for all methods. Every method's barrier is along the path that is lowest by ωB97M-V, which needn't be its own lowest. Rates are Eyring's, with no tunnelling or recrossing. The continuum is that of pure water at 25 °C at every temperature, which is a rough stand-in for a hot or concentrated bath, and its own entropy is counted in the energy. Bringing molecules together costs a gas's entropy here, so a barrier from the separate reactants probably grows too fast with temperature, by roughly 15 kJ/mol in 100 K, and these rates give no reliable activation energy."}, "known_errors": "These calculations missed their check against measurements, in every method. On 31 measured rates of molecules in water, ωB97M-V's barriers are 13 kJ/mol (17%) off on average, which is over a hundredfold in rate. It orders 49 of 53 clearly different pairs of molecules' rates rightly, but its differences are about as far off as the measured ones are large. Against 19 etch rates of Si, Ge and their compounds, each taken as one site's barrier, it's 27 kJ/mol (30%) off, and orders only 16 of 21 clear pairs rightly, so it doesn't predict selectivities. Its 22 activation energies are 30 kJ/mol (51%) too low on average. No molecule tested an oxidation, fluoride's attack on Si, or any bond of Si or Ge but Si–O, and nothing tested HfO₂, ZrO₂, a low-k film or any III–V compound but AlN. For Si–Si and Si–H bonds, ωB97M-V's barriers are 4 kJ/mol (5%) off on average against five etch rates of silicon, in baths with no oxidant. In our own tests, three new searches in place of the one, with an earlier and less thorough way of following them up, moved 102 barriers by 4 kJ/mol (6%) on average, 13 of them by over 10, and by at most 26. Converging and vibrating the structures again in a triple-zeta basis on every atom moved 21 smaller cases' barriers by 1.2 kJ/mol (1.4%) on average, and by at most 4. The forces leave out the grid's response. Adding it, on a finer grid, moved 34 structures' free energies by 0.3 kJ/mol on average (0.4% of a typical barrier), and by at most 3.", "separate_reactants": {"about": "The zero of every level is the cluster alone at 1 mol/L, and the etchant together with its waters at 13.8 mol/L, which is pure water's 55.3 shared among such clusters, each in the continuum.", "cluster": {"centre": "Si2", "centre's_charge": 0.74, "centre's_neighbours": [{"atoms": "Si2–H6", "group": "H, which leaves", "length_ang": 1.485, "bond_order": 0.93, "charge": -0.14}, {"atoms": "Si2–O1", "group": "OH", "length_ang": 1.676, "bond_order": 0.74, "charge": -0.91, "hydrogen_bonds_accepted": 0, "angle_from_the_leaving_atom": 104}, {"atoms": "Si2–Si3", "group": "SiH₃", "length_ang": 2.354, "bond_order": 0.96, "charge": 0.35, "angle_from_the_leaving_atom": 109}, {"atoms": "Si2–Ge4", "group": "GeH₃", "length_ang": 2.399, "bond_order": 0.95, "charge": 0.18, "angle_from_the_leaving_atom": 109}], "highest_filled_eV": -9.177, "lowest_empty_eV": 0.84}, "etchant_with_its_waters": {"molecules": "4 H₂O", "highest_filled_eV": -11.552}}, "mechanism": "direct: no adduct of the new group was found to lie on the path", "lowest_path_found": [{"point": "the reactants' complex", "molecules": "GeSi₂H₈O + 4 H₂O", "free_energy_at_25_C_kJ_per_mol": {"ωB97M-V": 14.1, "PBE0-D3(BJ)": 9.6, "r²SCAN-D4": 10.2, "LC-ωPBE-D3(BJ)": 12.1, "ωB97M-V in C-PCM": 18.3}, "energy_without_thermal_terms_by_ωB97M-V_kJ_per_mol": -34.9, "centre": "Si2", "centre's_charge": 0.72, "centre's_neighbours": [{"atoms": "Si2–H5", "group": "H, which leaves", "length_ang": 1.492, "bond_order": 0.9, "charge": -0.16}, {"atoms": "Si2–O1", "group": "OH", "length_ang": 1.668, "bond_order": 0.75, "charge": -0.9, "hydrogen_bonds_accepted": 1, "angle_from_the_leaving_atom": 110}, {"atoms": "Si2–Si3", "group": "SiH₃", "length_ang": 2.349, "bond_order": 0.98, "charge": 0.36, "angle_from_the_leaving_atom": 109}, {"atoms": "Si2–Ge4", "group": "GeH₃", "length_ang": 2.398, "bond_order": 0.96, "charge": 0.18, "angle_from_the_leaving_atom": 108}]}, {"point": "saddle 1", "what": "Between the two ends of its descents, Si2–O8 forms, Si2–H5 breaks, H20 moves from O8 to O7, H23 moves from O7 to O9 and H24 moves from O9 to H5.", "unstable_mode_per_cm": "638i", "that_mode_mostly_changes": ["H5–H24", "O9–H24", "Si2–H5"], "free_energy_at_25_C_kJ_per_mol": {"ωB97M-V": 108.3, "PBE0-D3(BJ)": 97.7, "r²SCAN-D4": 86.8, "LC-ωPBE-D3(BJ)": 107.2, "ωB97M-V in C-PCM": 119.4}, "energy_without_thermal_terms_by_ωB97M-V_kJ_per_mol": 71.3, "centre": "Si2", "centre's_charge": 0.97, "centre's_neighbours": [{"atoms": "Si2–H5", "group": "H, which leaves", "length_ang": 1.714, "bond_order": 0.45, "charge": -0.29}, {"atoms": "Si2–O1", "group": "OH", "length_ang": 1.764, "bond_order": 0.54, "charge": -0.91, "hydrogen_bonds_accepted": 1, "angle_from_the_leaving_atom": 175}, {"atoms": "Si2–Si3", "group": "SiH₃", "length_ang": 2.349, "bond_order": 0.92, "charge": 0.33, "angle_from_the_leaving_atom": 79}, {"atoms": "Si2–Ge4", "group": "GeH₃", "length_ang": 2.402, "bond_order": 0.9, "charge": 0.13, "angle_from_the_leaving_atom": 85}, {"atoms": "Si2–O8", "group": "OH", "length_ang": 1.708, "bond_order": 0.67, "charge": -0.87, "hydrogen_bonds_accepted": 1, "angle_from_the_leaving_atom": 85}], "other_changing_bonds": [{"atoms": "H5–H24", "length_ang": 1.12, "bond_order": 0.27}, {"atoms": "O7–H23", "length_ang": 1.506, "bond_order": 0.2}, {"atoms": "O9–H23", "length_ang": 1.04, "bond_order": 0.63}, {"atoms": "O9–H24", "length_ang": 1.124, "bond_order": 0.53}]}, {"point": "the products' complex", "molecules": "GeSi₂H₈O₂ + H₂ + 3 H₂O", "free_energy_at_25_C_kJ_per_mol": {"ωB97M-V": -62.8, "PBE0-D3(BJ)": -55.3, "r²SCAN-D4": -65.7, "LC-ωPBE-D3(BJ)": -60.1, "ωB97M-V in C-PCM": -64.0}, "energy_without_thermal_terms_by_ωB97M-V_kJ_per_mol": -83.2, "centre": "Si2", "centre's_charge": 1.11, "centre's_neighbours": [{"atoms": "Si2–H5", "group": "H₂, which leaves", "length_ang": 3.468, "bond_order": 0, "charge": -0.0}, {"atoms": "Si2–O1", "group": "OH", "length_ang": 1.651, "bond_order": 0.78, "charge": -0.93, "hydrogen_bonds_accepted": 0}, {"atoms": "Si2–Si3", "group": "SiH₃", "length_ang": 2.348, "bond_order": 0.95, "charge": 0.35}, {"atoms": "Si2–Ge4", "group": "GeH₃", "length_ang": 2.411, "bond_order": 0.9, "charge": 0.12}, {"atoms": "Si2–O7", "group": "OH", "length_ang": 1.656, "bond_order": 0.76, "charge": -0.93, "hydrogen_bonds_accepted": 0}]}], "barrier": {"at_25_C_kJ_per_mol": {"ωB97M-V": 108.3, "PBE0-D3(BJ)": 97.7, "r²SCAN-D4": 86.8, "LC-ωPBE-D3(BJ)": 107.2, "ωB97M-V in C-PCM": 119.4}, "range_over_the_methods_kJ_per_mol": 32.6, "that_range_as_percent_of_ωB97M-V's_barrier": 30, "by_ωB97M-V_it_runs": "from the separate reactants to saddle 1", "its_parts_by_ωB97M-V_kJ_per_mol": {"energy_in_a_vacuum": 99.8, "the_continuum": -28.5, "zero_point_energy": -6.8, "thermal_enthalpy": -1.0, "minus_T_times_entropy": 44.8}, "the_same_rise_by_the_structures'_B3LYP-D4_kJ_per_mol": 115.8}, "rates": [{"celsius": 25, "barrier_by_ωB97M-V_kJ_per_mol": 108.3, "log10_of_the_rate_per_second_in_pure_water": {"ωB97M-V": -6.2, "PBE0-D3(BJ)": -4.3, "r²SCAN-D4": -2.4, "LC-ωPBE-D3(BJ)": -6.0, "ωB97M-V in C-PCM": -8.1}}, {"celsius": 80, "barrier_by_ωB97M-V_kJ_per_mol": 117.4, "log10_of_the_rate_per_second_in_pure_water": {"ωB97M-V": -4.5, "PBE0-D3(BJ)": -2.9, "r²SCAN-D4": -1.3, "LC-ωPBE-D3(BJ)": -4.3, "ωB97M-V in C-PCM": -6.1}}, {"celsius": 160, "barrier_by_ωB97M-V_kJ_per_mol": 130.8, "log10_of_the_rate_per_second_in_pure_water": {"ωB97M-V": -2.8, "PBE0-D3(BJ)": -1.5, "r²SCAN-D4": -0.2, "LC-ωPBE-D3(BJ)": -2.7, "ωB97M-V in C-PCM": -4.2}}], "another_path": {"mechanism": "associative: the centre takes a new group, and the bond breaks afterwards", "points": ["the reactants' complex", {"point": "saddle 2", "what": "Between the two ends of its descents, Si2–O6 forms.", "unstable_mode_per_cm": "57i", "that_mode_mostly_changes": ["Si2–O6"], "free_energy_at_25_C_kJ_per_mol": {"ωB97M-V": 86.0, "PBE0-D3(BJ)": 85.7, "r²SCAN-D4": 81.2, "LC-ωPBE-D3(BJ)": 89.4, "ωB97M-V in C-PCM": 86.4}, "energy_without_thermal_terms_by_ωB97M-V_kJ_per_mol": 37.6, "centre": "Si2", "centre's_charge": 0.81, "centre's_neighbours": [{"atoms": "Si2–H5", "group": "H, which leaves", "length_ang": 1.53, "bond_order": 0.79, "charge": -0.25}, {"atoms": "Si2–O1", "group": "OH", "length_ang": 1.757, "bond_order": 0.56, "charge": -0.9, "hydrogen_bonds_accepted": 1, "angle_from_the_leaving_atom": 160}, {"atoms": "Si2–Si3", "group": "SiH₃", "length_ang": 2.347, "bond_order": 0.95, "charge": 0.33, "angle_from_the_leaving_atom": 96}, {"atoms": "Si2–Ge4", "group": "GeH₃", "length_ang": 2.425, "bond_order": 0.89, "charge": 0.13, "angle_from_the_leaving_atom": 90}, {"atoms": "Si2–O6", "group": "OH₂", "length_ang": 1.891, "bond_order": 0.44, "charge": -0.71, "hydrogen_bonds_accepted": 0, "angle_from_the_leaving_atom": 82}]}, {"point": "intermediate 1", "what": "an adduct", "molecules": "GeSi₂H₁₀O₂ + 3 H₂O", "free_energy_at_25_C_kJ_per_mol": {"ωB97M-V": 82.4, "PBE0-D3(BJ)": 81.6, "r²SCAN-D4": 76.9, "LC-ωPBE-D3(BJ)": 84.9, "ωB97M-V in C-PCM": 83.2}, "energy_without_thermal_terms_by_ωB97M-V_kJ_per_mol": 36.9, "centre": "Si2", "centre's_charge": 0.82, "centre's_neighbours": [{"atoms": "Si2–H5", "group": "H, which leaves", "length_ang": 1.545, "bond_order": 0.76, "charge": -0.27}, {"atoms": "Si2–O1", "group": "OH", "length_ang": 1.775, "bond_order": 0.52, "charge": -0.91, "hydrogen_bonds_accepted": 1, "angle_from_the_leaving_atom": 169}, {"atoms": "Si2–Si3", "group": "SiH₃", "length_ang": 2.356, "bond_order": 0.94, "charge": 0.32, "angle_from_the_leaving_atom": 90}, {"atoms": "Si2–Ge4", "group": "GeH₃", "length_ang": 2.405, "bond_order": 0.91, "charge": 0.15, "angle_from_the_leaving_atom": 91}, {"atoms": "Si2–O6", "group": "OH₂", "length_ang": 1.837, "bond_order": 0.49, "charge": -0.7, "hydrogen_bonds_accepted": 0, "angle_from_the_leaving_atom": 83}]}, {"point": "saddle 3", "what": "Between the two ends of its descents, H10 moves from O1 to O8.", "unstable_mode_per_cm": "333i", "that_mode_mostly_changes": ["O1–H10", "O8–H10"], "free_energy_at_25_C_kJ_per_mol": {"ωB97M-V": 87.2, "PBE0-D3(BJ)": 82.8, "r²SCAN-D4": 74.4, "LC-ωPBE-D3(BJ)": 94.7, "ωB97M-V in C-PCM": 90.8}, "energy_without_thermal_terms_by_ωB97M-V_kJ_per_mol": 46.6, "note": "By ωB97M-V, with the thermal terms, it lies under a neighbouring minimum, and so is no barrier from that side.", "centre": "Si2", "centre's_charge": 0.99, "centre's_neighbours": [{"atoms": "Si2–H5", "group": "H, which leaves", "length_ang": 1.491, "bond_order": 0.85, "charge": -0.2}, {"atoms": "Si2–O1", "group": "OH", "length_ang": 1.73, "bond_order": 0.61, "charge": -0.8, "hydrogen_bonds_accepted": 1, "angle_from_the_leaving_atom": 116}, {"atoms": "Si2–Si3", "group": "SiH₃", "length_ang": 2.341, "bond_order": 0.93, "charge": 0.31, "angle_from_the_leaving_atom": 124}, {"atoms": "Si2–Ge4", "group": "GeH₃", "length_ang": 2.678, "bond_order": 0.6, "charge": -0.12, "angle_from_the_leaving_atom": 82}, {"atoms": "Si2–O7", "group": "OH", "length_ang": 1.765, "bond_order": 0.54, "charge": -0.9, "hydrogen_bonds_accepted": 1, "angle_from_the_leaving_atom": 95}], "other_changing_bonds": [{"atoms": "O1–H10", "length_ang": 1.275, "bond_order": 0.35}, {"atoms": "O8–H10", "length_ang": 1.151, "bond_order": 0.48}]}, {"point": "intermediate 2", "what": "an adduct", "molecules": "GeSi₂H₉O₂⁻ + H₃O⁺ + 2 H₂O", "free_energy_at_25_C_kJ_per_mol": {"ωB97M-V": 87.5, "PBE0-D3(BJ)": 85.1, "r²SCAN-D4": 77.3, "LC-ωPBE-D3(BJ)": 99.5, "ωB97M-V in C-PCM": 94.2}, "energy_without_thermal_terms_by_ωB97M-V_kJ_per_mol": 46.2, "centre": "Si2", "centre's_charge": 1.06, "centre's_neighbours": [{"atoms": "Si2–H5", "group": "H, which leaves", "length_ang": 1.484, "bond_order": 0.86, "charge": -0.19}, {"atoms": "Si2–O1", "group": "OH", "length_ang": 1.702, "bond_order": 0.66, "charge": -0.84, "hydrogen_bonds_accepted": 1, "angle_from_the_leaving_atom": 115}, {"atoms": "Si2–Si3", "group": "SiH₃", "length_ang": 2.33, "bond_order": 0.94, "charge": 0.32, "angle_from_the_leaving_atom": 123}, {"atoms": "Si2–Ge4", "group": "GeH₃", "length_ang": 2.863, "bond_order": 0.44, "charge": -0.21, "angle_from_the_leaving_atom": 78}, {"atoms": "Si2–O7", "group": "OH", "length_ang": 1.743, "bond_order": 0.58, "charge": -0.9, "hydrogen_bonds_accepted": 1, "angle_from_the_leaving_atom": 98}], "imaginary_modes_counted_as_real_per_cm": ["113i"]}, {"point": "saddle 4", "what": "Between the two ends of its descents, Si2–H5 breaks and H24 moves from O9 to H5.", "unstable_mode_per_cm": "1021i", "that_mode_mostly_changes": ["H5–H24", "O9–H24"], "free_energy_at_25_C_kJ_per_mol": {"ωB97M-V": 110.8, "PBE0-D3(BJ)": 97.7, "r²SCAN-D4": 83.3, "LC-ωPBE-D3(BJ)": 114.6, "ωB97M-V in C-PCM": 114.4}, "energy_without_thermal_terms_by_ωB97M-V_kJ_per_mol": 67.9, "centre": "Si2", "centre's_charge": 1.06, "centre's_neighbours": [{"atoms": "Si2–H5", "group": "H, which leaves", "length_ang": 1.738, "bond_order": 0.34, "charge": -0.28}, {"atoms": "Si2–O1", "group": "OH", "length_ang": 1.697, "bond_order": 0.68, "charge": -0.87, "hydrogen_bonds_accepted": 1, "angle_from_the_leaving_atom": 84}, {"atoms": "Si2–Si3", "group": "SiH₃", "length_ang": 2.354, "bond_order": 0.9, "charge": 0.33, "angle_from_the_leaving_atom": 78}, {"atoms": "Si2–Ge4", "group": "GeH₃", "length_ang": 2.483, "bond_order": 0.77, "charge": 0.03, "angle_from_the_leaving_atom": 176}, {"atoms": "Si2–O7", "group": "OH", "length_ang": 1.697, "bond_order": 0.68, "charge": -0.87, "hydrogen_bonds_accepted": 1, "angle_from_the_leaving_atom": 84}], "other_changing_bonds": [{"atoms": "H5–H24", "length_ang": 1.028, "bond_order": 0.36}, {"atoms": "O9–H24", "length_ang": 1.208, "bond_order": 0.44}]}, "the products' complex"], "barrier_at_25_C_kJ_per_mol": {"ωB97M-V": 110.8, "PBE0-D3(BJ)": 97.7, "r²SCAN-D4": 83.3, "LC-ωPBE-D3(BJ)": 114.6, "ωB97M-V in C-PCM": 114.4}}, "net_reaction": {"about": "That bond's reaction with the neutral reagent, between separate molecules in the continuum with no explicit water, each at 1 mol/L but for water, which is pure. Against eight measured equilibria, ωB97M-V's net reactions are 28 kJ/mol (109%) too favourable for the four in which HF replaces a borate's OH, and 6 (47%) off on average for the rest.", "smiles": "O + O[SiH]([SiH3])[GeH3] >> O[Si](O)([SiH3])[GeH3] + [H][H]", "free_energy_at_25_C_kJ_per_mol": {"ωB97M-V": -75.5, "PBE0-D3(BJ)": -66.7, "r²SCAN-D4": -78.7, "LC-ωPBE-D3(BJ)": -71.3, "CCSD(T)": -73.6, "ωB97M-V in C-PCM": -83.0}, "energy_without_thermal_terms_by_ωB97M-V_kJ_per_mol": -62.4}, "other_saddles_or_held_points": {"about": "These are the structures' own B3LYP-D4 energies, with no thermal terms, above the reactants' complex. None is on the paths above.", "list": [{"between": ["the reactants' complex", "a side reaction's product"], "is_a_saddle": true, "energy_kJ_per_mol": 79.3, "changing_bonds_ang": ["Si–Ge 3.46"]}, {"between": ["the products' complex", "intermediate 1"], "is_a_saddle": true, "energy_kJ_per_mol": 114.9, "changing_bonds_ang": ["Si–H 1.70", "H–H 1.15", "O–H 1.49", "O–H 1.05", "O–H 1.11"]}]}, "starts_in_the_search": 8987, "doubts": ["Some of these results are doubtful; see the notes after them."], "series": ["Si(SiH₃)(OH)R–H, in which what changes is the group R on the centre", "Si(GeH₃)(SiH₃)(OH)–H with each etchant"], "structures_ang": {"the separate cluster": ["O -0.870 0.251 2.010", "Si 0.245 -0.109 0.812", "Si 0.818 1.804 -0.434", "Ge -0.546 -1.853 -0.632", "H -1.740 0.580 1.734", "H 1.436 -0.590 1.557", "H 1.829 1.445 -1.465", "H 1.385 2.869 0.438", "H -0.383 2.350 -1.122", "H -1.833 -1.417 -1.363", "H -0.860 -3.142 0.160", "H 0.521 -2.188 -1.696"], "the reactants' complex": ["O -0.892 -0.530 1.315", "Si -1.066 1.107 1.050", "Si -2.630 1.418 -0.675", "Ge 1.020 2.143 0.480", "H -1.577 1.764 2.289", "O 2.714 -1.366 -0.367", "O 0.680 -0.950 -2.150", "O -1.300 -2.256 -0.777", "O 1.499 -1.377 2.056", "H 0.000 -0.851 1.649", "H -3.895 0.681 -0.408", "H -2.079 0.948 -1.973", "H -2.943 2.868 -0.792", "H 2.127 1.800 1.499", "H 1.508 1.713 -0.919", "H 0.846 3.678 0.465", "H 1.997 -1.230 -1.039", "H 3.121 -2.215 -0.598", "H 0.479 -0.003 -2.087", "H -0.093 -1.403 -1.730", "H -2.211 -2.166 -1.097", "H -1.247 -1.679 0.022", "H 1.950 -0.708 2.595", "H 1.990 -1.385 1.191"], "saddle 1": ["O -1.976 -1.079 -0.011", "Si -0.239 -0.796 0.105", "Si 0.533 -2.962 0.585", "Ge 0.168 0.027 -2.116", "H 1.425 -0.484 0.374", "O -3.430 1.143 -0.705", "O 0.778 2.733 1.313", "O -0.489 0.353 1.344", "O 2.676 1.378 0.341", "H -2.222 -1.785 -0.626", "H 1.710 -3.257 -0.281", "H -0.443 -4.078 0.403", "H 1.007 -3.036 1.999", "H 0.355 1.567 -2.117", "H 1.483 -0.556 -2.693", "H -0.946 -0.271 -3.153", "H -2.940 0.326 -0.439", "H -4.081 1.279 -0.002", "H 0.935 3.049 2.217", "H 0.223 1.911 1.403", "H -1.424 0.441 1.588", "H 2.827 1.617 -0.593", "H 1.990 2.057 0.730", "H 2.080 0.424 0.335"], "the products' complex": ["O 0.404 -1.834 1.216", "Si 0.348 -1.193 -0.305", "Si 1.347 -2.775 -1.723", "Ge 1.483 0.934 -0.345", "H -0.270 0.461 -3.290", "O 0.078 -0.173 3.287", "O -1.203 -1.003 -0.853", "O -1.017 2.065 2.178", "O -2.565 1.198 0.024", "H 0.295 -1.222 1.998", "H 2.763 -2.999 -1.326", "H 0.636 -4.083 -1.667", "H 1.332 -2.297 -3.132", "H 2.209 1.227 0.988", "H 2.554 0.964 -1.460", "H 0.516 2.107 -0.616", "H 0.935 0.083 3.661", "H -0.297 0.663 2.906", "H 0.163 0.827 -3.798", "H -1.716 -0.212 -0.556", "H -0.308 2.595 1.781", "H -1.570 1.783 1.414", "H -3.481 1.004 0.282", "H -2.638 1.880 -0.664"], "saddle 2": ["O 0.651 -0.449 -1.360", "Si 0.770 0.214 0.263", "Si 2.753 -0.751 1.065", "Ge 1.208 2.401 -0.688", "H 0.363 0.859 1.590", "O -0.710 -0.900 0.645", "O -2.555 -1.396 -1.127", "O -1.985 -0.578 2.939", "O -1.425 0.332 -2.929", "H 0.513 -1.409 -1.416", "H 2.484 -1.924 1.950", "H 3.493 0.245 1.895", "H 3.691 -1.227 0.007", "H 2.113 2.470 -1.948", "H 1.865 3.335 0.367", "H -0.103 3.130 -1.100", "H -1.173 -0.761 1.524", "H -1.401 -1.150 -0.056", "H -2.284 -0.788 -1.860", "H -2.529 -2.287 -1.508", "H -1.899 0.337 3.254", "H -1.595 -1.117 3.646", "H -0.598 0.156 -2.411", "H -1.646 1.258 -2.744"], "intermediate 1": ["O 0.716 -0.554 -1.327", "Si 0.827 0.104 0.318", "Si 2.857 -0.913 0.948", "Ge 0.987 2.354 -0.516", "H 0.626 0.615 1.763", "O -0.768 -0.749 0.637", "O -2.545 -1.244 -1.174", "O -2.108 -0.350 2.856", "O -1.224 0.303 -2.989", "H 0.646 -1.520 -1.392", "H 2.608 -2.082 1.847", "H 3.656 0.059 1.753", "H 3.742 -1.413 -0.145", "H 1.580 2.544 -1.937", "H 1.840 3.229 0.440", "H -0.409 3.036 -0.555", "H -1.250 -0.579 1.506", "H -1.438 -1.001 -0.090", "H -2.208 -0.692 -1.926", "H -2.543 -2.157 -1.504", "H -2.026 0.569 3.159", "H -1.760 -0.881 3.590", "H -0.438 0.070 -2.425", "H -1.368 1.250 -2.839"], "saddle 3": ["O -0.933 -0.353 0.348", "Si 0.476 0.425 0.981", "Si 2.206 0.944 -0.508", "Ge 1.662 -1.959 1.260", "H 0.618 0.439 2.465", "O -1.250 2.904 -1.421", "O -0.282 2.016 0.893", "O -2.523 0.702 -1.150", "O -1.201 -2.926 -0.351", "H -1.774 0.201 -0.434", "H 2.273 2.345 -1.024", "H 2.094 0.051 -1.697", "H 3.521 0.652 0.130", "H 3.004 -1.820 2.078", "H 2.126 -2.939 0.113", "H 0.880 -2.968 2.187", "H -0.822 2.708 -0.537", "H -1.760 3.719 -1.296", "H -0.990 2.165 1.541", "H -0.933 -1.329 0.152", "H -2.113 1.616 -1.375", "H -2.556 0.186 -1.974", "H -1.308 -3.507 0.420", "H -0.414 -3.272 -0.802"], "intermediate 2": ["O -0.945 -0.314 0.371", "Si 0.422 0.498 0.978", "Si 2.172 0.905 -0.506", "Ge 1.741 -2.031 1.227", "H 0.613 0.403 2.446", "O -1.332 2.944 -1.369", "O -0.301 2.082 0.933", "O -2.482 0.728 -1.302", "O -1.221 -2.934 -0.249", "H -1.846 0.260 -0.593", "H 2.236 2.287 -1.078", "H 2.069 -0.031 -1.659", "H 3.475 0.658 0.169", "H 3.095 -1.949 2.056", "H 2.206 -3.086 0.131", "H 0.963 -3.038 2.182", "H -0.889 2.768 -0.489", "H -1.906 3.714 -1.234", "H -0.991 2.242 1.597", "H -0.922 -1.292 0.207", "H -2.079 1.694 -1.434", "H -2.400 0.244 -2.143", "H -1.192 -3.486 0.549", "H -0.487 -3.264 -0.792"], "saddle 4": ["O 1.336 0.707 0.232", "Si 0.124 0.153 -0.819", "Si -1.189 1.731 -1.970", "Ge 1.610 -0.539 -2.684", "H -0.964 0.704 0.419", "O 1.376 0.671 2.975", "O -0.535 -1.375 -0.487", "O -1.253 -2.387 1.963", "O -1.178 0.170 2.579", "H 2.242 0.610 -0.101", "H -0.872 1.936 -3.414", "H -2.620 1.323 -1.878", "H -1.059 3.052 -1.290", "H 0.808 -1.127 -3.882", "H 2.721 -1.596 -2.402", "H 2.373 0.672 -3.298", "H 1.578 1.553 3.324", "H -1.260 -0.832 2.511", "H 1.456 0.751 1.992", "H -0.198 -2.093 -1.046", "H -2.136 -2.786 1.923", "H -1.040 -2.122 1.035", "H -0.243 0.354 2.905", "H -1.076 0.469 1.413"]}, "notes_on_the_results": {"doubts": ["For intermediate 2: a further imaginary mode of 113i cm⁻¹ remained, though it was pushed along that mode and relaxed again."]}, "run_times": ["search by a learned potential (OrbMol-v2) plus a model of solvation (24 atoms): 479 s on 32 vCPUs (AMD EPYC).", "convergence of saddles, with the descents to their ends, by B3LYP-D4 in C-PCM water, in PySCF, 6 runs (24 atoms): 305 to 1,350 s each on 8 vCPUs (AMD EPYC, Intel Xeon).", "relaxation of the lowest candidates by B3LYP-D4 in C-PCM water, in PySCF, 6 runs (24 atoms): 42 to 1,976 s each on 8 vCPUs (AMD EPYC, Intel Xeon).", "vibrations by B3LYP-D4 in C-PCM water, in PySCF, 9 runs (13 to 24 atoms): 114 to 893 s each on 16 vCPUs (AMD EPYC, Intel Xeon).", "def2-TZVPD single points in PySCF, in four functionals in SMD water, and in ωB97M-V also in C-PCM and a vacuum, 14 runs (2 to 24 atoms): 5 to 702 s each on 4 vCPUs (AMD EPYC).", "search by a learned potential (OrbMol-v2) plus a model of solvation, 3 runs (12 to 13 atoms): 18 to 287 s each on 16 vCPUs (AMD EPYC).", "relaxation of the lowest candidates by B3LYP-D4 in C-PCM water, in PySCF, 5 runs (2 to 13 atoms): 12 to 178 s each on 4 vCPUs (AMD EPYC, Intel Xeon).", "vibrations by B3LYP-D4 in C-PCM water, in PySCF, 4 runs (2 to 12 atoms): 4 to 265 s each on 4 vCPUs (AMD EPYC, Intel Xeon).", "search by a learned potential (OrbMol-v2) plus a model of solvation, 2 runs (2 to 3 atoms): 10 to 13 s each on 4 vCPUs (AMD EPYC)."]}